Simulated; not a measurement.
{"formula": "GeO", "space_group": "Pca2_1", "property": "point defect", "of": {"defect": "F on O's site"}, "method": {"name": "HSE06 supercell at one k-point, with the atoms held where r²SCAN+rVV10 left them after a search in PBEsol, and corrected for its size", "program": "VASP 6.6.1, with our DFT code for the band gap and the permittivities, and pydefect 0.10.1 for the correction"}, "notes": ["Charges from +1 to −3 were calculated, in a supercell of 64 atoms whose images lie 10.5 Å apart. There, at one mean-value k-point, away from Γ, VASP relaxed 20 defect structures with PBEsol, and then, with r²SCAN+rVV10, the best at each charge that the defect held. A relaxation stops, often at its first step in the second functional, once it is predicted to gain under 4 meV more in the first or 8 meV in the second, and that gain is counted. One that runs out of steps may have up to 50 meV left. The size correction (after Kumagai and Oba) uses a static permittivity of 8.1 to 11.7 by axis.", "VASP then ran HSE06 on six of the defect's structures and on the perfect cell, with the atoms held. Those are the states that were stable in r²SCAN or might become so, and the hybrid hasn't tested any other charge. The valence-band top is the perfect cell's highest level, moved by r²SCAN's step from its k-point to the true top, and the gap of 2.7 eV is HSE06's by our DFT code.", "The remaining notes are on the crystal's structure and ground state.", "The gap in r²SCAN+rVV10 is typically 20 to 30% too narrow, by our tests."], "caution": "Some of these results are doubtful; see the notes after them.", "structure": {"cell": {"a": 5.054, "b": 5.268, "c": 4.739}, "sites": [["Ge", "4a", 0.0372, 0.22, 0], ["O", "4a", 0.1232, 0.0951, 0.369]], "relaxed_in": "r²SCAN+rVV10", "starting_structure": "a guess, made by putting other elements into another crystal's structure, and relaxing or resizing it with learned potentials"}, "values": {"host_band_gap_eV": 2.71, "stable_charges": [1, -1], "further_charges_may_be_stable": true, "transition_levels": [{"charges": "+1/-1", "above_valence_band_eV": 1.63, "below_conduction_band_eV": 1.08}]}, "ground_state": {"method": "r²SCAN+rVV10", "program": "our DFT code", "energy_above_hull_meV_per_atom": 170, "magnetic_order": "none"}, "notes_on_the_results": {"notes": ["The study in r²SCAN has these doubts. At a charge of 0 the electron is loosely trapped. In our tests such ones came out up to 1.1 eV deeper than in HSE06, so that charge's energy and levels aren't settled. A charge more negative than −1 would be unusual for this defect, and isn't counted. Its last electrons may be trapped on the host's atoms beside it. That charge may be the lowest in mid-gap, so the energy there isn't settled. Whether a charge more negative than −1 is stable isn't known, since that turns on an energy that this method can't give. The hybrid ran only on its structures, so a level beside a charge of −3 isn't settled here either.", "As the Fermi level rises through the gap, the defect's charge seems to go from +1 to −1, then −3. (+1/−1) lies 1.63 eV above the valence-band top and 1.08 eV below the conduction-band bottom. It takes more than one electron at once, but there the charge 0 lies 0.05 eV higher, so near that a negative U isn't shown. (−1/−3) isn't settled, and came out 2.35 eV above the valence-band top and 0.36 eV below the conduction-band bottom. It takes more than one electron at once, but there the charge −2 lies 0.04 eV higher, so near that a negative U isn't shown.", "Counting from the valence-band top, the study from r²SCAN+rVV10's energies, in the same gap, has (+1/0) at 1.46 eV; (0/−1) at 1.55 eV; (−1/−3) at 2.24 eV. That study's energy at a charge of 0 isn't plain r²SCAN's, whose self-interaction tends to spread a carrier. The trapped electron's energy is taken from its orbital, as calculated in the same structure without that carrier. Not all of that study's levels are settled.", "At a charge of +1, it has 3 Ge at 2.09 to 2.22 Å, where O had 3 Ge at 1.92 to 1.95 Å. At a charge of −1, it has 3 Ge at 2.07 to 2.46 Å, where O had 3 Ge at 1.92 to 1.95 Å (of which 3 Ge are now 2.99 to 3.17 Å away), and lies 2.3 Å off the site. At a charge of −3, it has 4 Ge at 2.23 to 2.50 Å and 1 O at 2.69 Å, where O had 3 Ge at 1.92 to 1.95 Å and 1 O at 2.86 Å (of which 2 Ge are now 3.03 to 3.57 Å away), and lies 2.4 Å off the site, and one Ge atom has moved 1.0 Å towards the defect's site.", "With self-interaction taken out, the study in r²SCAN traps an electron 1.25 eV from the conduction-band bottom, at a charge of 0. Methods can differ by half an eV or more on such a carrier, even on one structure.", "At a charge of −1 and −3 it has moved so far that it is really an interstitial beside a vacancy. Only the nearest neighbours are listed, so longer bonds may be left out.", "HSE06 often makes so wide a gap too narrow, by a few tenths of an eV or, in the widest, by over 2 eV, so levels may lie further from one edge or both than is given, and one just inside the true gap may be missed."], "on_the_method": {"known_error": "Twenty donors' levels were 0.13 eV from measured ones on average, but the eight deeper than 0.1 eV were 0.3 off and the worst 1.2."}}, "run_times": {"this_property": ["Our DFT code, r²SCAN single point, 2 runs (8 atoms): 8 s (96 k-points) and 16 s (300 k-points) on 4 vCPUs (AMD EPYC).", "Our DFT code, r²SCAN single point with band energies, 2 runs (8 atoms, 96 k-points): 10 s (bands at 21 k-points) and 19 s (bands at 114 k-points) on 4 vCPUs (AMD EPYC).", "Our DFT code, HSE06 single point with band energies (8 atoms, 5×5×5 k-mesh, bands at 2 k-points): 34 s on 16 vCPUs (AMD EPYC).", "Our DFT code, r²SCAN single point with band energies (8 atoms, 192 k-points, bands at 4 k-points): 9 s on 4 vCPUs (AMD EPYC).", "Our DFT code, r²SCAN DFPT Γ-point phonons, permittivity and Born charges with their ground state (8 atoms, 108 k-points, further k-points of its own for the field's response): 20 s on 16 vCPUs (AMD EPYC).", "pydefect, finite-size charge corrections, 29 runs: 1 to 3 s each on 4 vCPUs (AMD EPYC), summing to 68 s.", "Its runs, timed or not, include those on the perfect crystal, and the semilocal search for the defect's structures."]}}